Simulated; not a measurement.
{"formula": "CsI", "space_group": "Pm-3m", "property": "the optical frequencies, with the atoms that move in each", "method": {"name": "lattice dynamics at Γ, starting from the crystal as relaxed in r²SCAN+D3", "program": "our DFT code", "run_in": "r²SCAN+D3", "as_run": ["Our DFT code calculated the vibrations at Γ by perturbation theory in r²SCAN+D3, for the relaxed crystal."], "in_general": "The harmonic frequencies at the zone centre of the primitive cell are calculated in the ground state's own method and magnetic order, for a metal or an insulator. They leave out the longitudinal shift, anharmonicity and the rest of the zone, so they can't show that a crystal is stable. Against 15 or more crystals' measurements, r²SCAN's and HSE06's highest frequency was typically 2 or 3% off, more if soft. Our DFT code gives the force constants, or VASP the forces on displaced atoms, from which our own scripts take them. The scripts impose the crystal's symmetry and the acoustic sum rule, and find the modes."}, "notes": ["Our DFT code calculated the vibrations at Γ by perturbation theory in r²SCAN+D3, for the relaxed crystal."], "values": {"lowest_optical_vibration_at_Γ_in_cm⁻¹": 62, "highest_vibration_at_Γ_without_the_longitudinal_shift_in_cm⁻¹": 62}, "structure": {"cell": {"a": 4.564}, "sites": [["Cs", "1a", 0, 0, 0], ["I", "1b", 0.5, 0.5, 0.5]], "relaxed_in": "r²SCAN+D3", "starting_structure": "a measured one from the Crystallography Open Database"}, "notes_on_the_results": {"notes": ["Optical vibrations at Γ in cm⁻¹: 62 (×3). Its kinetic energy is 51% I and 49% Cs. In a polar crystal these are the transverse frequencies.", "Each element's frequency in cm⁻¹, if one of its atoms moved in every primitive cell, all in step, with the other atoms held, as a root mean square over sites and directions: Cs 43 and I 44. The root mean square of all the frequencies at Γ, with the three acoustic ones as zero, is 44 cm⁻¹."]}, "run_times": {"this_calculation": ["Our DFT code, r²SCAN+D3 DFPT Γ-point phonons with their ground state (2 atoms, 5×5×5 k-mesh): 6 s on 4 vCPUs (Intel Xeon)."]}}